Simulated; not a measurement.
{"formula": "Be2Sn2AsP3", "space_group": "C2", "property": "surface energy and band edges", "of": {"face": "(0 0 1)", "termination": "half a plane of As, with Sn at 0.63 Å beneath it as cut"}, "method": {"name": "r²SCAN on a slab, with HSE06 for the band edges that are marked so", "program": "dft", "known_error": "In our tests on ten faces, ionisation energies were on average 0.4 eV off in HSE06 and 0.8 in r²SCAN, and up to 1.1 and 1.7 too low (MgO), and seven faces' affinities 0.3 and 0.4 eV off on average, and up to 0.9 and 1.2; the surface energy is untested."}, "notes": ["The band edges are the crystal's own, and leave out the face's states in the gap.", "The cut leaves half of one plane on each side, and a face that ends in a whole plane can have very different values.", "The cut breaks 6.0 Sn–P (2.53 Å), 3.0 Be–As (2.28 Å) and 3.0 Sn–As (2.59 Å) bonds per nm², for the two new faces together.", "The slab is bare and stoichiometric. A learned potential (PET-OMat) chose its cut and starting positions, from which r²SCAN relaxed it, with its middle held. A reconstruction may have been missed.", "The values leave out spin–orbit coupling."], "caution": "Some of these results are doubtful; see the notes after them.", "values": {"surface_energy_J_per_m2": 1.03, "ionisation_energy_eV": 4.84, "electron_affinity_eV": 3.77, "ionisation_energy_hse06_eV": 5.02, "electron_affinity_hse06_eV": 3.55, "gap_at_face_eV": 0.71, "empty_surface_states_below_conduction_bottom_eV": 0.36, "tensile_surface_stress_averaged_over_directions_N_per_m": 1.9, "outer_atoms_move_out_from_slab_middle_A": {"As": -0.07}}, "structure": {"cell": {"a": 12.241, "b": 5.459, "c": 5.459, "beta": 116.31}, "sites": [["Be", "4c", 0.1285, 0, 0.3872], ["Sn", "4c", 0.1259, 0.5118, 0.872], ["As", "2a", 0, 0.2001, 0], ["P", "2b", 0, 0.8081, 0.5], ["P", "4c", 0.2499, 0.2562, 0.7005]], "relaxed_in": "r²SCAN", "starting_structure": "a calculated one from the Open Quantum Materials Database", "slab": {"atoms": 80, "thickness_A": 24.5, "surface_cell": {"a": 5.46, "b": 12.24, "gamma": 90.0}}}, "ground_state": {"method": "r²SCAN", "program": "dft", "energy_above_hull_meV_per_atom": 6, "magnetic_order": "none"}, "notes_on_the_results": {"notes": ["Relaxing forms new As–P bonds of 2.35 Å.", "It moves As atoms by up to 1.7 Å, so the values are of a face that has rearranged, and may no longer end as it was cut.", "The remaining notes are on the crystal's structure and ground state.", "At its size, the gap in r²SCAN is typically 20 to 40% too narrow, by our tests, and can be under half the real one."]}, "run_times": {"this_property": ["The learned potential PET-OMat, first guess at the structure, which DFT may not use (8 atoms): 11 s on 4 vCPUs (AMD EPYC).", "The learned potential PET-OMat, screening and relaxations of candidate slabs, 5 runs (at most 128 atoms): from 63 s (1 face) to 7.2 min (15 faces) on 16 vCPUs (AMD EPYC), summing to 13 min.", "r²SCAN single point, 30 runs: from 11 s (16 atoms, 126 k-points) to 5.0 min (80 atoms, 54 k-points, cell with vacuum) on 16 vCPUs (AMD EPYC), summing to 26 min.", "r²SCAN single point, 8 runs: from 10 s (8 atoms, 60 k-points) to 64 s (24 atoms, 9 k-points, cell with vacuum) on 4 vCPUs (AMD EPYC), summing to 4.2 min.", "r²SCAN relaxation in a fixed cell, 10 runs (cell with vacuum): from 16 s (24 atoms, 9 k-points, 5 steps) to 2.2 min (80 atoms, 10 k-points, 7 steps) on 16 vCPUs (AMD EPYC), summing to 9.5 min.", "r²SCAN single point with band energies, 5 runs (cell with vacuum): from 72 s (40 atoms, 25 k-points, bands at 20 k-points) to 2.5 min (80 atoms, 18 k-points, bands at 18 k-points) on 16 vCPUs (AMD EPYC), summing to 9.4 min.", "r²SCAN single point with band energies, 2 runs (8 atoms, bands at 1 k-point): 8 s (50 k-points) and 11 s (5×5×5 k-mesh) on 4 vCPUs (AMD EPYC).", "HSE06 single point with band energies (8 atoms, 5×5×5 k-mesh, bands at 4 k-points): 34 s on 16 vCPUs (AMD EPYC).", "HSE06 single point, 5 runs (cell with vacuum): from 3.4 min (24 atoms, 9 k-points) to 39 min (48 atoms, 6 k-points) on 16 vCPUs (AMD EPYC), summing to 88 min.", "Together these used 39 vCPU-hours.", "These runs were for 8 cuts of its faces together."]}}